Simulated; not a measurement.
{"formula": "CuAu12Zn3", "space_group": "P4/mmm", "property": "electric field gradients and quadrupole couplings", "method": {"name": "r²SCAN", "program": "dft", "known_error": "These runs use's own PAW data, which differ from the ground state's."}, "notes": ["The gradients are for atoms at rest. Vzz is the tensor's principal value of largest size. A coupling is the size of eQVzz/h, for the isotope's tabulated quadrupole moment Q (Stone, IAEA, INDC(NDS)-0833, 2021). A site's number counts its element's sites in the structure's order.", "Spin–orbit coupling is left out, which can move the gradients at and beside Au. In our tests it moved some heavy elements' by next to nothing, and Bi's in Bi₂Se₃ by over half."], "caution": "Some of these results are doubtful; see the notes after them.", "values": {"sites": {"Cu": {"Vzz_1e21_V_per_m2": 0.17, "asymmetry": 0.0, "isotope": "63Cu", "quadrupole_coupling_size_MHz": 0.893, "highest_NQR_line_MHz": 0.447}, "Au1": {"Vzz_1e21_V_per_m2": -4.78, "asymmetry": 0.0, "Vzz_axis": "along c", "isotope": "197Au", "quadrupole_coupling_size_MHz": 63.2, "highest_NQR_line_MHz": 31.6}, "Au2": {"Vzz_1e21_V_per_m2": -9.08, "asymmetry": 0.0, "Vzz_axis": "along c", "isotope": "197Au", "quadrupole_coupling_size_MHz": 120, "highest_NQR_line_MHz": 60.1}, "Au3": {"Vzz_1e21_V_per_m2": -9.31, "asymmetry": 0.0, "Vzz_axis": "along c", "isotope": "197Au", "quadrupole_coupling_size_MHz": 123, "highest_NQR_line_MHz": 61.6}, "Au4": {"Vzz_1e21_V_per_m2": -7.85, "asymmetry": 0.05, "Vzz_axis": "at right angles to c", "isotope": "197Au", "quadrupole_coupling_size_MHz": 104, "highest_NQR_line_MHz": 51.9}, "Au5": {"Vzz_1e21_V_per_m2": -9.45, "asymmetry": 0.04, "Vzz_axis": "at right angles to c", "isotope": "197Au", "quadrupole_coupling_size_MHz": 125, "highest_NQR_line_MHz": 62.5}, "Zn1": {"Vzz_1e21_V_per_m2": null}, "Zn2": {"Vzz_1e21_V_per_m2": null}}}, "structure": {"cell": {"a": 4.048, "c": 16.131}, "sites": [["Cu", "1a", 0, 0, 0], ["Au", "1c", 0.5, 0.5, 0], ["Au", "1d", 0.5, 0.5, 0.5], ["Au", "2h", 0.5, 0.5, 0.2486], ["Au", "4i", 0, 0.5, 0.123], ["Au", "4i", 0, 0.5, 0.3741], ["Zn", "1b", 0, 0, 0.5], ["Zn", "2g", 0, 0, 0.2469]], "relaxed_in": "r²SCAN", "starting_structure": "a calculated one from the Alexandria database"}, "ground_state": {"method": "r²SCAN", "program": "dft", "energy_above_hull_meV_per_atom": 22, "magnetic_order": "none"}, "notes_on_the_results": {"notes": ["In 10²¹ V/m², Vzz comes out as +0.08 (asymmetry 0.00) at Zn1 and −0.01 (asymmetry 0.00) at Zn2. That isn't given as a value, since it changes much with the k-points.", "At Au1, a coarser mesh of k-points changes the gradient by 5%.", "At Au4, a coarser mesh of k-points changes the gradient by 12%.", "At Au5, a coarser mesh of k-points changes the gradient by 6%.", "By Löwdin's projections in the DFT code, Au2's d orbitals hold 9.77 electrons, and dxy + dx²−y² − (dxz + dyz)/2 − dz² is +0.01, with z along the axis of Vzz; Au3's d orbitals hold 9.77 electrons, and dxy + dx²−y² − (dxz + dyz)/2 − dz² is +0.01, with z along the axis of Vzz; Au5's d orbitals hold 9.77 electrons, and dxy + dx²−y² − (dxz + dyz)/2 − dz² is +0.01, with z along the axis of Vzz. These counts move charge from anions to cations, so they compare only between sites with like neighbours, and to about 0.03 electron. A positive imbalance makes Vzz more positive, but uneven p orbitals, which aren't counted, often outweigh it.", "The gradient at Au1, Au2, Au3, Au4 and Au5 is less sure than the known error says. Those of linear gold(I) were 11 to 38% too small, and those of square-planar gold(III) up to 1.9 mm/s off, most of all where the measured one is near zero.", "At Cu, a coarser mesh of k-points may change the gradient by up to a quarter, or by 0.04 × 10²¹ V/m² where it is small."]}, "run_times": {"this_property": ["r²SCAN single point with electric field gradients (16 atoms, 726 k-points): 3.1 min on 4 vCPUs (Intel Xeon).", "r²SCAN single point with electric field gradients on a coarser k-mesh as a check (16 atoms, 324 k-points): 38 s on 4 vCPUs (Intel Xeon).", "r²SCAN single point (16 atoms, 768 k-points): 17 s on 16 vCPUs (AMD EPYC).", "Together these used 19 vCPU-minutes."]}}